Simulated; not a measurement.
{"formula": "CsCaCl3", "space_group": "Pm-3m", "property": "relaxed structure and ground state", "method": {"name": "LDA", "program": "dft", "in_general": "The crystal is relaxed with density functional theory in a plane-wave PAW code, using LDA, the local density approximation, with spin. DFT starts from a learned potential's guess (PET-MAD or PET-OMat) where that lies near the starting structure, and from the starting structure too where the guess goes far. A few collinear magnetic orders are tried wherever a moment survives, and the relaxation keeps the starting symmetry unless such an order lowers it. All this is at 0 K, for perfectly ordered crystals, without zero-point energy, spin–orbit coupling, a Hubbard U or long-range dispersion forces.", "caveats": ["Its PAW files were made for PBE, and in tests two programs' LDA formation energies typically differed by 0.01 eV per atom, and by 0.02 in oxides."]}, "values": {"volume_Å3_per_atom": 28.89, "density_g_per_cm3": 3.21, "formation_energy_eV_per_atom": -2.513, "band_gap_eV": 5.26, "least_direct_gap_eV": 5.45, "magnetic_order": "none"}, "structure": {"cell": {"a": 5.247}, "sites": [["Cs", "1a", 0, 0, 0], ["Ca", "1b", 0.5, 0.5, 0.5], ["Cl", "3c", 0, 0.5, 0.5]], "relaxed_in": "LDA", "starting_structure": "the ideal cubic perovskite, at the Materials Project's calculated volume", "before_relaxation": {"space_group": "Pm-3m", "cell": {"a": 5.418}, "sites": [["Cs", "1a", 0, 0, 0], ["Ca", "1b", 0.5, 0.5, 0.5], ["Cl", "3c", 0, 0.5, 0.5]]}}, "notes_on_the_results": {"notes": ["Relaxed CsCaCl₃: space group Pm-3m, 5 atoms in the primitive cell, 28.89 Å³ per atom, 3.21 g/cm³", "Neighbours: Cs has 12 Cl at 3.71 Å [CsCl₁₂ cuboctahedron]. Ca has 6 Cl at 2.62 Å [CaCl₆ octahedron]. Cl has 2 Ca at 2.62 Å (180° apart) and 4 Cs at 3.71 Å.", "Formation energy: −2.513 eV per atom, from bcc Cs (space group Im-3m), fcc Ca (space group Fm-3m) and Cl₂ molecules.", "Magnetism: no moments survive from a start with parallel spins.", "Band gap (LDA): 5.26 eV, indirect, from R to Γ. The least direct gap is 5.45 eV, at Γ."]}, "run_times": {"this_calculation": ["The learned potential PET-MAD, first guess at the structure, which DFT may not use (5 atoms): 10 s on 4 vCPUs (AMD EPYC).", "LDA single point, 2 runs (5 atoms): 4 s (54 k-points, spin-polarised) and 7 s (256 k-points) on 4 vCPUs (AMD EPYC).", "LDA relaxation (5 atoms, 54 k-points, 4 steps): 4 s on 4 vCPUs (AMD EPYC).", "LDA single point with band energies, 2 runs (5 atoms, 54 k-points): 4 s (bands at 10 k-points) and 10 s (bands at 36 k-points) on 4 vCPUs (AMD EPYC).", "Together these used 2.6 vCPU-minutes."]}}